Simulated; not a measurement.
{"formula": "BaRhGa", "space_group": "P2_13", "property": "plasma frequency and Fermi velocity", "method": {"name": "r²SCAN", "program": "The DFT code and BoltzTraP2 26.3.1", "known_error": "In our tests on 28 metals, its plasma frequencies missed the measured ones by 13% in the median and were mostly too high, most of all in the magnets Fe and FeSn, at 1.7 and 2.6 times the measured."}, "notes": ["BoltzTraP2 interpolated the bands from 121 irreducible k-points. The sums over the Fermi surface are at 300 K, without spin–orbit coupling. The plasma frequency is Drude's, unscreened. All electrons are taken to have one mean free path λ, which isn't calculated. Correlations that make electrons heavier are left out."], "values": {"plasma_frequency_eV": 1.95, "rms_fermi_velocity_1e5_m_per_s": 2.54, "resistivity_times_mean_free_path_1e-16_ohm_m2": 35.7}, "structure": {"cell": {"a": 6.791}, "sites": [["Ba", "4a", 0.0912, 0.0912, 0.0912], ["Rh", "4a", 0.8347, 0.8347, 0.8347], ["Ga", "4a", 0.4002, 0.4002, 0.4002]], "relaxed_in": "r²SCAN", "starting_structure": "a calculated one from the Alexandria database"}, "ground_state": {"method": "r²SCAN", "program": "dft", "energy_above_hull_meV_per_atom": 59, "magnetic_order": "none"}, "notes_on_the_results": {"notes": ["On their own k-mesh, these sums have 0.59 states per eV and atom at the Fermi level.", "The remaining notes are on the crystal's structure and ground state.", "The crystal lies 59 meV per atom above another structure of this formula, one from OQMD in space group P4/nmm."]}, "run_times": {"this_property": ["r²SCAN single point with band energies, 2 runs (12 atoms, 128 k-points): 29 s (bands at 22 k-points) and 56 s (bands at 48 k-points) on 4 vCPUs (Intel Xeon).", "r²SCAN single point with band energies, 3 runs (12 atoms, 128 k-points): from 25 s (bands at 121 k-points) to 64 s (bands at 320 k-points) on 16 vCPUs (Intel Xeon), summing to 2.4 min.", "BoltzTraP2, band interpolation and Boltzmann transport, 3 runs (12 atoms, 6 bands): from 2 s (22 irreducible k-points) to 2 s (121 irreducible k-points) on 4 vCPUs (AMD EPYC), summing to 6 s.", "Together these used 44 vCPU-minutes."]}}